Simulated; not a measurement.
{"formula": "B4C", "space_group": "R-3m", "property": "the band gap in LAK, TASK, mTASK or HLE17, semilocal stand-ins for a hybrid", "method": {"name": "a meta-GGA made for gaps, starting from the crystal as relaxed in r²SCAN", "program": "VASP 6.6.1", "settings": {"functional": "TASK"}, "run_in": "TASK", "in_general": "Each meta-GGA is self-consistent on the ground state's structure and magnetic order, without spin–orbit coupling. In our tests against measured gaps, mean errors for s–p semiconductors and wide-gap insulators were: TASK +0.1 and −0.5 eV, mTASK +0.4 and +0.5, LAK −0.2 and −2.4, HLE17 −0.3 and −1.7, and r²SCAN −0.6 and −2.5. All were low for oxides with empty d shells, and TASK averaged −0.7 in oxides and fluorides. VASP gives the levels, and our own scripts find the band edges. Any check in GPAW calls Libxc through a wrapper of our own for LAK and HLE17, and makes some of its PAW files afresh.", "caveats": ["This is the ideal B₁₂(CCC) structure that was first published. Real boron carbide has mostly B₁₁C icosahedra and C–B–C chains, and a model of that is calculated apart."]}, "structure": {"cell": {"a": 5.632, "c": 12.076}, "sites": [["B", "18h", 0.1079, 0.8921, 0.3861], ["B", "18h", 0.166, 0.834, 0.1404], ["C", "3a", 0, 0, 0], ["C", "6c", 0, 0, 0.1098]], "relaxed_in": "r²SCAN", "starting_structure": "a calculated one from the Materials Project"}, "values": {"band_gap_in_TASK_in_eV": 1.96, "excess_of_the_least_direct_gap_over_the_band_gap_in_TASK_in_eV": 0.07}, "notes_on_the_results": {"notes": ["Band gap in TASK, by VASP, on the structure that r²SCAN gave: 1.96 eV, indirect, from a point near k = (0.33, 0, 0.29) to a point near k = (0.54, 0, 0.17). At their nearest, the two edges' k-points lie 0.28 Å⁻¹ apart. The least direct gap is 2.03 eV, at the zone-boundary point k = (0.5, 0, 0.5). Here k is in the reciprocal axes of the conventional cell.", "Band gap in r²SCAN itself, by our DFT code in the ground state: 1.79 eV, indirect, from a point near k = (0.33, 0, 0.29) to a point near k = (0.54, 0, 0.17)."]}, "run_times": {"this_calculation": ["VASP, TASK ground state and band-edge search (15 atoms, 80 k-points): 2.5 min on 16 vCPUs (AMD EPYC)."]}}